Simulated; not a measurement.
{"formula": "WFe4Al5", "space_group": "P4/mmm", "property": "orbital make-up of the electronic states", "method": {"name": "r²SCAN, with Löwdin's projections of the states", "program": "our DFT code", "known_error": "In our tests on 61 crystals, our DFT code and VASP agreed within 0.05 eV on a centre and 1 point on a share nine times in ten, but another choice of orbitals often changes a share by 10 to 60% of itself, and typically moves a centre by 0.1 eV, or by 0.3 for an early metal's d and 0.7 for a metal's p."}, "notes": ["Our DFT code projects the states on free atoms' orbitals, made orthogonal by Löwdin's method, and our own script averages over energy, so counts and shares are approximate.", "A shell's centre is the mean energy of the middle 80% of its filled states, over all its element's atoms, and its marks are the means around their 10% and 90% points. Its count includes its share of the bonds, so a formally empty shell has one too.", "Energies are from the Fermi level, and states are counted down to −12 eV, or −17 for W 5d and Al 3p. A shell may have gaps between its marks, so its centre is a mean and needn't be a level. Weight in a distant band can pull a mark far out, and the centre too.", "Densities of states are of both spins, and are converged to about 5%, except beside narrow peaks and in dips. Those at the Fermi level are averaged over about 0.1 eV, so beside a steep edge they take in its tail.", "The rest of the states lies in shells that aren't named, such as most elements' outer s, or in no orbital, as between the atoms. Most metals' empty p shells aren't projected on, so their neighbours' counts and shares take in part of that weight.", "These states are calculated without spin–orbit coupling, which would split W 5d.", "The remaining notes are on the crystal's structure and ground state.", "r²SCAN puts the magnetic metals Cr, Fe and Co too low in energy beside many of their compounds, so one that has been made can seem unstable, most of all where that element is among its competing phases.", "r²SCAN can give a metal moments that are too large, or that the real one lacks, and can choose the wrong order."], "caution": "The crystal's structure or ground state is in some doubt; see the notes after the results.", "values": {"filled_shells": {"W 5d": {"electrons_per_atom": 5.2, "centre_eV": -3.37, "lower_mark_eV": -6.2, "upper_mark_eV": -0.9}, "Fe 3d": {"electrons_per_atom": 6.8, "centre_eV": -2.88, "lower_mark_eV": -4.7, "upper_mark_eV": -1.0}, "Al 3p": {"electrons_per_atom": 2.4, "centre_eV": -4.44, "lower_mark_eV": -8.4, "upper_mark_eV": -1.4}}, "states_at_the_fermi_level_per_eV_per_atom": 0.38, "mean_states_per_eV_per_atom_in_ranges_from_the_fermi_level": {"−1.5 to 0 eV": 0.48, "−0.3 to 0 eV": 0.29, "0 to 0.3 eV": 0.5, "0 to 1.5 eV": 0.79}, "shares_at_the_fermi_level_percent": {"Fe 3d": 59, "Al 3p": 16, "W 5d": 16, "the rest": 9}, "states_at_the_fermi_level_per_eV_per_atom_of_its_element": {"W 5d": 0.59, "Fe 3d": 0.56, "Al 3p": 0.12}}, "structure": {"cell": {"a": 2.651, "c": 18.884}, "sites": [["W", "1a", 0, 0, 0], ["Fe", "2g", 0, 0, 0.2083], ["Fe", "2g", 0, 0, 0.4026], ["Al", "1d", 0.5, 0.5, 0.5], ["Al", "2h", 0.5, 0.5, 0.1121], ["Al", "2h", 0.5, 0.5, 0.3051]], "relaxed_in": "r²SCAN", "starting_structure": "a calculated one from the Alexandria database"}, "ground_state": {"method": "r²SCAN", "program": "our DFT code", "energy_above_hull_meV_per_atom": 49, "magnetic_order": "antiferromagnetic"}, "notes_on_the_results": {"notes": ["Within 1.5 eV of the Fermi level the density of states, per eV and atom and averaged over about 0.1 eV, is highest (1.03) at +0.85 eV. Within 1.5 eV of the Fermi level it is lowest (0.27) at −0.20 eV.", "The remaining notes are on the crystal's structure and ground state.", "The crystal's relaxation moved far from the starting structure.", "Against the structure on which the magnetic orders were first compared, the lowest one's relaxation strains the crystal by up to 7.4% and shifts atoms by up to 0.09 Å."]}, "run_times": {"this_property": ["Our DFT code, r²SCAN single point with density of states (10 atoms, 507 k-points, 2,500-point k-mesh for the density of states, spin-polarised): 55 s on 16 vCPUs (AMD EPYC)."]}}